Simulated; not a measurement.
{"series": "A free film of a compound in the phase polar orthorhombic (Pca2₁) with (101) faces, 8 layers of cations thick, at its crystal's own lattice, with 1 × (O replaced by 2 F) on each face of the cell", "what_changes": "the compound", "about": "These values are gathered from the members' own records, and the series may have further members that aren't given here. A pair of members is compared in the methods that have both. The methods disagree on it if two put it in opposite orders, each by more than any stated margin, and it's otherwise too close to tell if one is within that margin. Signs are counted likewise. A percentage is null where the mean size is within the margin. Agreement between methods doesn't show that they're right.", "quantities": [{"quantity": "the film's energy over the compound's usual crystal, against free HF and H2O at 0 K, in meV per cation", "methods_and_checks": ["Single points, in VASP unless another code is named, on r²SCAN+rVV10 structures that the learned potential PET-MAD searched, at 0 K with static nuclei. One-shot HSE06 is HSE06's energy and levels on r²SCAN+rVV10's orbitals, without self-consistency. It hasn't been checked against measurements. A search with twice the effort, from another seed, found a lower form, by over 0.02 J/m², in 3 of 34 films with an ending or moved ions that keep their phase. The largest gain was 0.09 J/m², or 8% of their mean surface energy. The records give the forms so found, but a film with no such start may have missed as much."], "members": [{"member": "HfO2", "note": "A film that we count as having left this phase is 0.23 J/m² lower in r²SCAN+rVV10. Its faces have over 11 μC/cm² of uncancelled charge. Any faces with which it leaves its phase are passed over, so its faces needn't be those that it has at other thicknesses. The bare film that its change counts from is only metastable, 0.27 J/m² over one that has left the phase, in r²SCAN+rVV10.", "r²SCAN+rVV10": 290.3, "r²SCAN": 235.2, "PBEsol": 229.8, "LDA": 262.0, "one-shot HSE06": 214.8, "HSE06": 213.2}, {"member": "ZrO2", "note": "It has left its phase, as it was cut, and its middle fits the polar orthorhombic (Pca2₁) crystal. The bare film that its change counts from is only metastable, 0.24 J/m² over one that has left the phase, in r²SCAN+rVV10.", "r²SCAN+rVV10": 186.6, "r²SCAN": 139.2, "PBEsol": 140.2, "LDA": 162.9, "one-shot HSE06": 131.1}, {"member": "Hf0.5Zr0.5O2", "note": "A film that we count as having left this phase is 0.17 J/m² lower in r²SCAN+rVV10. Its faces have over 11 μC/cm² of uncancelled charge. Any faces with which it leaves its phase are passed over, so its faces needn't be those that it has at other thicknesses. The bare film that its change counts from is only metastable, 0.21 J/m² over one that has left the phase, in r²SCAN+rVV10.", "r²SCAN+rVV10": 255.8, "r²SCAN": 203.3, "PBEsol": 202.2, "LDA": 231.7, "one-shot HSE06": 188.2, "HSE06": 186.6}], "agreement": {"margin": 3.0, "all methods": {"on_each_member's_sign": {"agree": 3, "disagree": 0}, "on_each_pair's_order": {"agree": 3, "disagree": 0}}, "r²SCAN against r²SCAN+rVV10": {"on_each_member's_sign": {"agree": 3, "disagree": 0}, "on_each_pair's_order": {"agree": 3, "disagree": 0}, "mean_difference": -51.7, "mean_absolute_difference_as_percent_of_the_mean_size": 21.2, "mean_absolute_difference_in_changes_between_members_as_percent_of_their_mean_size": 7.4}, "PBEsol against r²SCAN+rVV10": {"on_each_member's_sign": {"agree": 3, "disagree": 0}, "on_each_pair's_order": {"agree": 3, "disagree": 0}, "mean_difference": -53.5, "mean_absolute_difference_as_percent_of_the_mean_size": 21.9, "mean_absolute_difference_in_changes_between_members_as_percent_of_their_mean_size": 13.6}, "LDA against r²SCAN+rVV10": {"on_each_member's_sign": {"agree": 3, "disagree": 0}, "on_each_pair's_order": {"agree": 3, "disagree": 0}, "mean_difference": -25.4, "mean_absolute_difference_as_percent_of_the_mean_size": 10.4, "mean_absolute_difference_in_changes_between_members_as_percent_of_their_mean_size": 4.4}, "one-shot HSE06 against r²SCAN+rVV10": {"on_each_member's_sign": {"agree": 3, "disagree": 0}, "on_each_pair's_order": {"agree": 3, "disagree": 0}, "mean_difference": -66.2, "mean_absolute_difference_as_percent_of_the_mean_size": 27.1, "mean_absolute_difference_in_changes_between_members_as_percent_of_their_mean_size": 19.3}, "HSE06 against r²SCAN+rVV10": {"on_each_member's_sign": {"agree": 2, "disagree": 0}, "on_each_pair's_order": {"agree": 1, "disagree": 0}, "mean_difference": -73.2, "mean_absolute_difference_as_percent_of_the_mean_size": 26.8, "mean_absolute_difference_in_changes_between_members_as_percent_of_their_mean_size": 22.9}}}, {"quantity": "the film's gap, in eV", "methods_and_checks": ["Single points, in VASP unless another code is named, on r²SCAN+rVV10 structures that the learned potential PET-MAD searched, at 0 K with static nuclei. One-shot HSE06 is HSE06's energy and levels on r²SCAN+rVV10's orbitals, without self-consistency. The crystals' ionisation energies in HSE06, one-shot or self-consistent, against 9 from photoemission on oxides and GaN: 7% off on average (our mark is 10%), and 3 are too large in size; the changes between them are 71% off (mark 50%), and 24 of 27 go the right way. This missed our marks. A search with twice the effort, from another seed, found a lower form, by over 0.02 J/m², in 3 of 34 films with an ending or moved ions that keep their phase. The largest gain was 0.09 J/m², or 8% of their mean surface energy. The records give the forms so found, but a film with no such start may have missed as much. One-shot gaps are wider than self-consistent ones by 10% in TiO2, 32% in CeO2, and within 5% of them in our other compounds that had both."], "members": [{"member": "HfO2", "note": "A film that we count as having left this phase is 0.23 J/m² lower in r²SCAN+rVV10. Its faces have over 11 μC/cm² of uncancelled charge. Any faces with which it leaves its phase are passed over, so its faces needn't be those that it has at other thicknesses. The bare film that its change counts from is only metastable, 0.27 J/m² over one that has left the phase, in r²SCAN+rVV10.", "r²SCAN+rVV10": 3.37, "one-shot HSE06": 4.64, "HSE06": 4.42}, {"member": "ZrO2", "note": "It has left its phase, as it was cut, and its middle fits the polar orthorhombic (Pca2₁) crystal. The bare film that its change counts from is only metastable, 0.24 J/m² over one that has left the phase, in r²SCAN+rVV10.", "r²SCAN+rVV10": 4.33, "one-shot HSE06": 5.56}, {"member": "Hf0.5Zr0.5O2", "note": "A film that we count as having left this phase is 0.17 J/m² lower in r²SCAN+rVV10. Its faces have over 11 μC/cm² of uncancelled charge. Any faces with which it leaves its phase are passed over, so its faces needn't be those that it has at other thicknesses. The bare film that its change counts from is only metastable, 0.21 J/m² over one that has left the phase, in r²SCAN+rVV10.", "r²SCAN+rVV10": 3.29, "one-shot HSE06": 4.54, "HSE06": 4.36}], "agreement": {"margin": 0.05, "all methods": {"on_each_member's_sign": {"agree": 3, "disagree": 0}, "on_each_pair's_order": {"agree": 3, "disagree": 0}}, "one-shot HSE06 against r²SCAN+rVV10": {"on_each_member's_sign": {"agree": 3, "disagree": 0}, "on_each_pair's_order": {"agree": 3, "disagree": 0}, "mean_difference": 1.25, "mean_absolute_difference_as_percent_of_the_mean_size": 34.1, "mean_absolute_difference_in_changes_between_members_as_percent_of_their_mean_size": 3.8}, "HSE06 against r²SCAN+rVV10": {"on_each_member's_sign": {"agree": 2, "disagree": 0}, "on_each_pair's_order": {"agree": 1, "disagree": 0}, "mean_difference": 1.06, "mean_absolute_difference_as_percent_of_the_mean_size": 31.8, "mean_absolute_difference_in_changes_between_members_as_percent_of_their_mean_size": 25.0}}}, {"quantity": "the energy of the change from the bare film, against free HF and H2O at 0 K, in eV for each (O replaced by 2 F)", "methods_and_checks": ["Single points, in VASP unless another code is named, on r²SCAN+rVV10 structures that the learned potential PET-MAD searched, at 0 K with static nuclei. One-shot HSE06 is HSE06's energy and levels on r²SCAN+rVV10's orbitals, without self-consistency. It hasn't been checked against measurements. A search with twice the effort, from another seed, found a lower form, by over 0.02 J/m², in 3 of 34 films with an ending or moved ions that keep their phase. The largest gain was 0.09 J/m², or 8% of their mean surface energy. The records give the forms so found, but a film with no such start may have missed as much."], "members": [{"member": "HfO2", "note": "A film that we count as having left this phase is 0.23 J/m² lower in r²SCAN+rVV10. Its faces have over 11 μC/cm² of uncancelled charge. Any faces with which it leaves its phase are passed over, so its faces needn't be those that it has at other thicknesses. The bare film that its change counts from is only metastable, 0.27 J/m² over one that has left the phase, in r²SCAN+rVV10.", "r²SCAN+rVV10": -3.419, "r²SCAN": -3.379, "PBEsol": -3.116, "LDA": -3.304, "one-shot HSE06": -3.244, "HSE06": -3.243}, {"member": "ZrO2", "note": "It has left its phase, as it was cut, and its middle fits the polar orthorhombic (Pca2₁) crystal. The bare film that its change counts from is only metastable, 0.24 J/m² over one that has left the phase, in r²SCAN+rVV10.", "r²SCAN+rVV10": -3.746, "r²SCAN": -3.686, "PBEsol": -3.425, "LDA": -3.699, "one-shot HSE06": -3.57}, {"member": "Hf0.5Zr0.5O2", "note": "A film that we count as having left this phase is 0.17 J/m² lower in r²SCAN+rVV10. Its faces have over 11 μC/cm² of uncancelled charge. Any faces with which it leaves its phase are passed over, so its faces needn't be those that it has at other thicknesses. The bare film that its change counts from is only metastable, 0.21 J/m² over one that has left the phase, in r²SCAN+rVV10.", "r²SCAN+rVV10": -3.333, "r²SCAN": -3.292, "PBEsol": -3.031, "LDA": -3.215, "one-shot HSE06": -3.165, "HSE06": -3.164}], "agreement": {"margin": 0.03, "all methods": {"on_each_member's_sign": {"agree": 3, "disagree": 0}, "on_each_pair's_order": {"agree": 3, "disagree": 0}}, "r²SCAN against r²SCAN+rVV10": {"on_each_member's_sign": {"agree": 3, "disagree": 0}, "on_each_pair's_order": {"agree": 3, "disagree": 0}, "mean_difference": 0.047, "mean_absolute_difference_as_percent_of_the_mean_size": 1.3, "mean_absolute_difference_in_changes_between_members_as_percent_of_their_mean_size": 4.8}, "PBEsol against r²SCAN+rVV10": {"on_each_member's_sign": {"agree": 3, "disagree": 0}, "on_each_pair's_order": {"agree": 3, "disagree": 0}, "mean_difference": 0.309, "mean_absolute_difference_as_percent_of_the_mean_size": 8.8, "mean_absolute_difference_in_changes_between_members_as_percent_of_their_mean_size": 4.6}, "LDA against r²SCAN+rVV10": {"on_each_member's_sign": {"agree": 3, "disagree": 0}, "on_each_pair's_order": {"agree": 3, "disagree": 0}, "mean_difference": 0.0933, "mean_absolute_difference_as_percent_of_the_mean_size": 2.7, "mean_absolute_difference_in_changes_between_members_as_percent_of_their_mean_size": 17.2}, "one-shot HSE06 against r²SCAN+rVV10": {"on_each_member's_sign": {"agree": 3, "disagree": 0}, "on_each_pair's_order": {"agree": 3, "disagree": 0}, "mean_difference": 0.173, "mean_absolute_difference_as_percent_of_the_mean_size": 4.9, "mean_absolute_difference_in_changes_between_members_as_percent_of_their_mean_size": 1.9}, "HSE06 against r²SCAN+rVV10": {"on_each_member's_sign": {"agree": 2, "disagree": 0}, "on_each_pair's_order": {"agree": 1, "disagree": 0}, "mean_difference": 0.173, "mean_absolute_difference_as_percent_of_the_mean_size": 5.1, "mean_absolute_difference_in_changes_between_members_as_percent_of_their_mean_size": 8.1}}}, {"quantity": "the vacuum's level beside the polarisation's negative face, over that beside its positive one, in eV", "methods_and_checks": ["Single points, in VASP unless another code is named, on r²SCAN+rVV10 structures that the learned potential PET-MAD searched, at 0 K with static nuclei. One-shot HSE06 is HSE06's energy and levels on r²SCAN+rVV10's orbitals, without self-consistency. It hasn't been checked against measurements. A search with twice the effort, from another seed, found a lower form, by over 0.02 J/m², in 3 of 34 films with an ending or moved ions that keep their phase. The largest gain was 0.09 J/m², or 8% of their mean surface energy. The records give the forms so found, but a film with no such start may have missed as much."], "members": [{"member": "HfO2", "note": "A film that we count as having left this phase is 0.23 J/m² lower in r²SCAN+rVV10. Its faces have over 11 μC/cm² of uncancelled charge. Any faces with which it leaves its phase are passed over, so its faces needn't be those that it has at other thicknesses. The bare film that its change counts from is only metastable, 0.27 J/m² over one that has left the phase, in r²SCAN+rVV10.", "r²SCAN+rVV10": 2.34, "r²SCAN": 2.35, "PBEsol": 2.14, "LDA": 2.12}, {"member": "ZrO2", "note": "It has left its phase, as it was cut, and its middle fits the polar orthorhombic (Pca2₁) crystal. The bare film that its change counts from is only metastable, 0.24 J/m² over one that has left the phase, in r²SCAN+rVV10.", "r²SCAN+rVV10": 0.0, "r²SCAN": 0.0, "PBEsol": 0.0, "LDA": 0.0}, {"member": "Hf0.5Zr0.5O2", "note": "A film that we count as having left this phase is 0.17 J/m² lower in r²SCAN+rVV10. Its faces have over 11 μC/cm² of uncancelled charge. Any faces with which it leaves its phase are passed over, so its faces needn't be those that it has at other thicknesses. The bare film that its change counts from is only metastable, 0.21 J/m² over one that has left the phase, in r²SCAN+rVV10.", "r²SCAN+rVV10": 1.85, "r²SCAN": 1.86, "PBEsol": 1.69, "LDA": 1.69}], "agreement": {"margin": 0.05, "all methods": {"on_each_member's_sign": {"agree": 2, "disagree": 0, "too_close_to_tell": 1}, "on_each_pair's_order": {"agree": 3, "disagree": 0}}, "r²SCAN against r²SCAN+rVV10": {"on_each_member's_sign": {"agree": 2, "disagree": 0, "too_close_to_tell": 1}, "on_each_pair's_order": {"agree": 3, "disagree": 0}, "mean_difference": 0.00667, "mean_absolute_difference_as_percent_of_the_mean_size": 0.5, "mean_absolute_difference_in_changes_between_members_as_percent_of_their_mean_size": 0.4}, "PBEsol against r²SCAN+rVV10": {"on_each_member's_sign": {"agree": 2, "disagree": 0, "too_close_to_tell": 1}, "on_each_pair's_order": {"agree": 3, "disagree": 0}, "mean_difference": -0.12, "mean_absolute_difference_as_percent_of_the_mean_size": 8.6, "mean_absolute_difference_in_changes_between_members_as_percent_of_their_mean_size": 8.5}, "LDA against r²SCAN+rVV10": {"on_each_member's_sign": {"agree": 2, "disagree": 0, "too_close_to_tell": 1}, "on_each_pair's_order": {"agree": 3, "disagree": 0}, "mean_difference": -0.127, "mean_absolute_difference_as_percent_of_the_mean_size": 9.1, "mean_absolute_difference_in_changes_between_members_as_percent_of_their_mean_size": 9.4}}}, {"quantity": "the polar shift in the film's middle, as a percentage of the crystal's", "methods_and_checks": ["Single points, in VASP unless another code is named, on r²SCAN+rVV10 structures that the learned potential PET-MAD searched, at 0 K with static nuclei. One-shot HSE06 is HSE06's energy and levels on r²SCAN+rVV10's orbitals, without self-consistency. It hasn't been checked against measurements. A search with twice the effort, from another seed, found a lower form, by over 0.02 J/m², in 3 of 34 films with an ending or moved ions that keep their phase. The largest gain was 0.09 J/m², or 8% of their mean surface energy. The records give the forms so found, but a film with no such start may have missed as much."], "members": [{"member": "HfO2", "note": "A film that we count as having left this phase is 0.23 J/m² lower in r²SCAN+rVV10. Its faces have over 11 μC/cm² of uncancelled charge. Any faces with which it leaves its phase are passed over, so its faces needn't be those that it has at other thicknesses. The bare film that its change counts from is only metastable, 0.27 J/m² over one that has left the phase, in r²SCAN+rVV10.", "r²SCAN+rVV10": 51.0}, {"member": "ZrO2", "note": "It has left its phase, as it was cut, and its middle fits the polar orthorhombic (Pca2₁) crystal. The bare film that its change counts from is only metastable, 0.24 J/m² over one that has left the phase, in r²SCAN+rVV10."}, {"member": "Hf0.5Zr0.5O2", "note": "A film that we count as having left this phase is 0.17 J/m² lower in r²SCAN+rVV10. Its faces have over 11 μC/cm² of uncancelled charge. Any faces with which it leaves its phase are passed over, so its faces needn't be those that it has at other thicknesses. The bare film that its change counts from is only metastable, 0.21 J/m² over one that has left the phase, in r²SCAN+rVV10.", "r²SCAN+rVV10": 51.0}]}]}